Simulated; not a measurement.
{"formula": "TiNiB3", "space_group": "Cmcm", "property": "Bader charges", "method": {"name": "r²SCAN, with Bader's analysis of the density", "program": "our DFT code", "known_error": "In our tests on over 100 crystals, our DFT code's and VASP's mean charges of an element differed by 0.01 e in the median, and by about 0.3 e at most, in perchlorates, where our DFT code's match a calculation with all the electrons."}, "notes": ["Sites are numbered by element in the order of the structure's list, and are given only where an element's atoms differ by 0.05 e or more.", "A Bader charge is not an oxidation state: in a salt it's usually smaller, and in an alloy it also counts how the atoms share the space.", "Our own script averages the atoms' charges, and gives any maximum of the density on a bond between two like atoms of a non-metal or metalloid to those atoms.", "Electrons between the atoms, as in an electride, count as an atom's unless the density has a maximum there."], "caution": "The crystal's structure or ground state is in some doubt; see the notes after the results.", "structure": {"cell": {"a": 3.148, "b": 17.602, "c": 3}, "sites": [["Ti", "4c", 0, 0.0757, 0.25], ["Ni", "4c", 0, 0.7934, 0.25], ["B", "4c", 0, 0.3751, 0.25], ["B", "4c", 0, 0.475, 0.25], ["B", "4c", 0, 0.6767, 0.25]], "relaxed_in": "r²SCAN", "starting_structure": "a calculated one from the Alexandria database"}, "values": {"mean_charges_e": {"Ti": 1.54, "Ni": 0.23, "B": -0.59}, "charges_of_unlike_sites_e": {"B1": -0.62, "B2": -0.77, "B3": -0.38}, "mean_basin_volumes_Å3": {"Ti": 8.0, "Ni": 9.7, "B": 7.9}}, "ground_state": {"method": "r²SCAN", "program": "our DFT code", "energy_above_hull_meV_per_atom": 46, "magnetic_order": "ferromagnetic", "kind_of_order_is_decided_in_this_method": false}, "notes_on_the_results": {"notes": ["The remaining notes are on the crystal's structure and ground state.", "The magnetic order is undecided, since the lowest states are too close to rank with confidence. DFT often gives a metal weak moments that the real one lacks, so this one's may not be real."]}, "run_times": {"this_property": ["Our DFT code, r²SCAN single point with Bader charges (10 atoms, 1,056 k-points, spin-polarised): 34 s on 16 vCPUs (AMD EPYC)."]}}